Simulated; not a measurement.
{"formula": "Mg3GaSn2", "space_group": "Cmmm", "property": "Mössbauer parameters", "of": {"nucleus": "119Sn"}, "method": {"name": "r²SCAN", "program": "dft", "known_error": "In our tests its isomer shifts missed 27 measured ones by 0.12 mm/s on average, and its splittings were typically a quarter off, and too large for tin(II)."}, "notes": ["The parameters are for atoms at rest. Velocities are for the γ ray of 23.87 keV. The splitting has the sign of eQVzz, for the excited level's tabulated quadrupole moment Q of −132 mb (Stone, IAEA, INDC(NDS)-0833, 2021).", "The isomer shift is against CaSnO₃ or SnO₂, from the density at the nucleus by a straight line that is fitted to the measured shifts of 27 sites. How well it ranks similar crystals hasn't been tested.", "Spin–orbit coupling is left out, which can move the gradients at and beside Sn. In our tests it moved some heavy elements' by next to nothing, and Bi's in Bi₂Se₃ by over half.", "The remaining notes are on the crystal's structure and ground state.", "r²SCAN puts grey tin, the reference for Sn, about 0.1 eV per atom too far below white tin, the metal (against the real difference in Mehl et al., arXiv:2010.07168). So a metal's formation energy can be about 0.1 eV too high for each Sn atom, as our fit to measured intermetallics also finds, with a wide scatter. That changes its energy above the hull only where elemental Sn is a competing phase."], "structure": {"cell": {"a": 4.269, "b": 14.299, "c": 4.298}, "sites": [["Mg", "2a", 0, 0, 0], ["Mg", "4j", 0, 0.1645, 0.5], ["Ga", "2c", 0.5, 0, 0.5], ["Sn", "4i", 0, 0.3422, 0]], "relaxed_in": "r²SCAN", "starting_structure": "a calculated one from the Alexandria database"}, "values": {"sites": {"Sn": {"isomer_shift_mm_per_s": 2.33, "quadrupole_splitting_mm_per_s": -0.95, "Vzz_1e21_V_per_m2": 11.4, "asymmetry": 0.1, "Vzz_axis": "along b"}}}, "ground_state": {"method": "r²SCAN", "program": "dft", "energy_above_hull_meV_per_atom": 119, "magnetic_order": "none"}, "notes_on_the_results": {"notes": ["By Löwdin's projections, Sn's valence shell holds 1.69 s and 3.39 p electrons, of which the p orbital along the axis of Vzz holds 0.96 electrons, and the two across it 1.21 each on average. These counts move charge from anions to cations, so they compare only between sites with like neighbours, and to about 0.03 electron. In our tests such counts followed large changes of a gradient, but not always those of about 10%. In a few test crystals an s electron was worth about +3.6 mm/s of shift, and a p electron −0.4.", "The remaining notes are on the crystal's structure and ground state.", "The crystal's relaxation began in space group C2/m with 6 atoms in the primitive cell, and ended within 0.03 Å of the higher symmetry of space group Cmmm."]}, "run_times": {"this_property": ["r²SCAN single point with electric field gradients, 2 runs (6 atoms): 13 s (1,500 k-points) and 22 s (3,234 k-points) on 16 vCPUs (AMD EPYC).", "r²SCAN single point (6 atoms, 672 k-points): 30 s on 4 vCPUs (AMD EPYC).", "Together these used 11 vCPU-minutes."]}}